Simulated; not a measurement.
{"property": "how strain changes a point defect's energies", "host": "In0.5Ga0.5As ordered in (001) planes", "formula": "InGaAs2", "defect": "Tc on a site of Ga", "symbol": "Tc_Ga", "method": "Plane-wave PAW DFT in our DFT code, in a supercell of 256 sites with one k-point away from Γ, Gaussian smearing of 0.01 eV and no symmetry, at 0 K and without vibrations, dispersion or spin–orbit coupling. Each charge starts from its own lowest site, structure and spin, which a search of many sites, rebonded shapes and random moves had found in r²SCAN and HSE06, without strain. HSE06 relaxed the atoms to 0.005 eV/Å without strain, and to 0.01 at each strain of the series. DD-r²SCAN and r²SCAN each moved the atoms again, without strain. Each method has its own lattice and elastic constants, and its cutoff's middle is 390 eV in HSE06, 570 eV in DD-r²SCAN and 570 eV in r²SCAN. DD-r²SCAN is a dielectric-dependent global hybrid on r²SCAN, whose 8.0% of exact exchange is the inverse of r²SCAN's optical permittivity. Each relaxed cell was searched for lower electronic states, with an open shell's net spin held. A strained one starts from the unstrained structure and magnetic order, so another form may come lower under strain. Dipoles come from the stress less the perfect supercell's, averaged over the defect's own symmetry. Charged formation energies have Kumagai and Oba's correction, with r²SCAN's static permittivity and its slope in the strain. Their dipoles take the band edge's own slope, in place of the program's estimated offset.", "known_error": "Against measurements, and as a share of their mean size, HSE06 missed the volumes of 12 dopants in Si, Ge, GaAs and diamond by 20% on average, the pressure shifts of 16 levels in Si, Ge, GaAs and InP by 19%, and the traceless dipoles of 6 defects in Si and diamond by 26%, with every clear sign right. Most of those levels' shifts are largely the band's own. No other host was checked, and so no oxide or nitride.", "definitions": "Strain and stress are positive in tension. The conventional cell's a lies along x and its b in the plane of x and y, and tensors are listed as xx, yy, zz, yz, xz and xy. The elastic dipole is minus the formation energy's slope in the strain, with the atoms' chemical potentials fixed. The relaxation volume is that energy's slope in the pressure, where 1 Å³ is 6.24 meV/GPa. It's the crystal's change of volume at a fixed number of sites. An atom's listed neighbours are only its nearest, and may leave out bonds that are over about a tenth longer. This ordered cell's [1 0 0] is zinc blende's [1 1 0]. A charged defect's values depend on where its electrons go, and have the Fermi level tied to the valence band's top unless they name the conduction band. Where a strain splits either edge, dipoles and slopes take its mean, while the series takes the highest valence state and the lowest conduction one. Under biaxial strain the crystal is a film on the named plane with a free face, and under uniaxial stress a bar along the named direction with free sides, both by linear elasticity. The values hold only for the printed form and its copies under the host's symmetry. Any form on an unlike site or along an unlike bond wasn't strained, though it can lie close in energy and have slopes of the other sign.", "notes": [], "host_crystal": {"space_group": "P-4m2", "a_b_c_Å": {"HSE06": [4.16, 4.16, 5.926], "DD-r²SCAN": [4.145, 4.145, 5.91], "r²SCAN": [4.153, 4.153, 5.922]}, "volume_per_atom_Å3": {"HSE06": 25.64, "DD-r²SCAN": 25.38, "r²SCAN": 25.54}, "bulk_modulus_GPa": {"HSE06": 64, "DD-r²SCAN": 66, "r²SCAN": 64}, "elastic_constants_in_HSE06_GPa": {"C11": 119, "C12": 24, "C13": 47, "C33": 100, "C44": 47, "C66": 25}, "band_gap_eV": {"HSE06": 0.61, "DD-r²SCAN": 0.67, "r²SCAN": 0.3}, "gap_under_pressure_meV_per_GPa": {"HSE06": 103.9, "DD-r²SCAN": 99.6, "r²SCAN": 96.0}, "dipole_to_add_per_unit_charge_for_the_conduction_band_in_HSE06_eV": [5.9, 5.9, 8.3, 0.0, 0.0, 0.0]}, "states": [{"charge": 1, "net_spin_μB": 1, "structure_in_HSE06": {"point_group_within_0.04_Å": "-42m", "in_words": "One Tc has 4 As at 2.41 Å, and lies on a site of Ga, which in the perfect crystal has 4 neighbours at a mean 2.49 Å. The largest moments, in μB, are 0.78 on Tc.", "nearest_atoms_Å": ["Tc 0.00 0.00 0.00", "As 2.02 0.00 -1.31", "As 0.00 -2.02 1.31", "As -2.02 0.00 -1.31", "As 0.00 2.02 1.31"]}, "Bader_charges_and_volumes_in_HSE06": "Tc +0.46 e and 21.4 Å³; the perfect host's As -0.83 e and 31.3 Å³; the perfect host's Ga +0.83 e and 17.1 Å³; the perfect host's In +0.84 e and 22.9 Å³", "elastic_dipole_eV": {"HSE06": [0.4, 0.4, -1.8, 0.0, 0.0, 0.0], "DD-r²SCAN": [0.7, 0.7, -1.6, 0.0, 0.0, 0.0], "r²SCAN": [0.7, 0.7, -1.3, 0.0, 0.0, 0.0]}, "relaxation_volume_Å3": {"HSE06": -0.8, "DD-r²SCAN": 0.0, "r²SCAN": 0.1}, "relaxation_volume_with_the_Fermi_level_at_the_conduction_band_Å3": {"HSE06": 15.9, "DD-r²SCAN": 15.9, "r²SCAN": 15.5}, "slopes_of_the_formation_energy": {"meV_per_%_of_biaxial_strain": {"(0 0 1)": {"HSE06": -26, "DD-r²SCAN": -29, "r²SCAN": -26}}, "meV_per_%_of_strain_under_uniaxial_stress": {"[1 0 0]": {"HSE06": -12, "DD-r²SCAN": -14, "r²SCAN": -13}}}}, {"charge": 0, "net_spin_μB": 0, "structure_in_HSE06": {"point_group_within_0.04_Å": "-42m", "in_words": "One Tc has 4 As at 2.42 Å, and lies on a site of Ga, which in the perfect crystal has 4 neighbours at a mean 2.49 Å.", "nearest_atoms_Å": ["Tc 0.00 0.00 0.00", "As 2.02 0.00 -1.33", "As 0.00 -2.02 1.33", "As -2.02 0.00 -1.33", "As 0.00 2.02 1.33"]}, "Bader_charges_and_volumes_in_HSE06": "Tc +0.41 e and 21.5 Å³", "elastic_dipole_eV": {"HSE06": [-1.3, -1.3, -1.2, 0.0, 0.0, 0.0], "DD-r²SCAN": [-1.1, -1.1, -0.9, 0.0, 0.0, 0.0], "r²SCAN": [-1.1, -1.1, -0.8, 0.0, 0.0, 0.0]}, "relaxation_volume_Å3": {"HSE06": -3.2, "DD-r²SCAN": -2.4, "r²SCAN": -2.4}, "slopes_of_the_formation_energy": {"meV_per_%_of_biaxial_strain": {"(0 0 1)": {"HSE06": 15, "DD-r²SCAN": 13, "r²SCAN": 14}}, "meV_per_%_of_strain_under_uniaxial_stress": {"[1 0 0]": {"HSE06": 7, "DD-r²SCAN": 6, "r²SCAN": 7}}}}], "levels": [{"transition": "(+1/0)", "above_the_valence_band_eV": {"HSE06": 0.27, "DD-r²SCAN": 0.33, "r²SCAN": 0.2}, "growth_of_its_distance_from_the_valence_band_meV_per_GPa": {"HSE06": -15, "DD-r²SCAN": -15, "r²SCAN": -16}, "growth_of_its_distance_from_the_conduction_band_meV_per_GPa": {"HSE06": 119, "DD-r²SCAN": 115, "r²SCAN": 112}}], "agreement_of_the_methods": "Each of the defect's volumes and slopes has 3 methods. Of the 8 that aren't close to zero, they differ on the sign of 1 (the volume of the charge +1), and their range is a median 13% of the largest size. They agree on the order of the charges' volumes. A repeat with r²SCAN in VASP gave no value of the relaxation volume of the charge 0. Its run didn't finish.", "series_in_HSE06": {"hydrostatic_pressure": {"volume_change_%": [-1.5, 0.0, 1.5], "pressure_GPa": [1.0, 0.0, -0.92], "band_gap_eV": [0.708, 0.608, 0.509], "charge_+1": {"change_in_formation_energy_meV": [-4, 0, 5], "the_same_at_the_conduction_band_meV": [96, 0, -94], "mean_distance_from_Tc_to_its_4_nearest_As_Å": [2.4, 2.408, 2.416]}, "charge_0": {"change_in_formation_energy_meV": [-19, 0, 20], "mean_distance_from_Tc_to_its_4_nearest_As_Å": [2.406, 2.415, 2.423]}, "(+1/0)_above_the_valence_band_eV": [0.257, 0.271, 0.286]}, "biaxial_strain_on_(0 0 1)": {"strain_%": [-2.0, -1.0, 0.0, 1.0, 2.0], "stress_GPa": [-2.12, -1.02, 0.0, 0.96, 1.85], "volume_change_per_unit_strain": 1.05, "band_gap_eV": [0.675, 0.645, 0.608, 0.566, 0.484], "rise_of_the_valence_top_beyond_its_mean_slope_meV": [7, 2, 0, 1, 41], "what_spin–orbit_coupling_would_add_to_that_rise_meV": [1, 0, 0, 0, -10], "charge_+1": {"change_in_formation_energy_meV": [51, 26, 0, -25, -14], "the_same_at_the_conduction_band_meV": [118, 63, 0, -67, -138], "mean_distance_from_Tc_to_its_4_nearest_As_Å": [2.392, 2.4, 2.408, 2.416, 2.424]}, "charge_0": {"change_in_formation_energy_meV": [-30, -15, 0, 16, 32], "mean_distance_from_Tc_to_its_4_nearest_As_Å": [2.401, 2.408, 2.415, 2.422, 2.429]}, "(+1/0)_above_the_valence_band_eV": [0.19, 0.231, 0.271, 0.312, 0.318]}, "uniaxial_stress_along_[1 0 0]": {"strain_%": [-1.0, 0.0, 1.0], "stress_GPa": [-0.99, 0.0, 0.95], "volume_change_per_unit_strain": 0.52, "band_gap_eV": [0.587, 0.608, 0.552], "rise_of_the_valence_top_beyond_its_mean_slope_meV": [39, 0, 36], "what_spin–orbit_coupling_would_add_to_that_rise_meV": [-29, 0, -25], "charge_+1": {"change_in_formation_energy_meV": [51, 0, 22], "the_same_at_the_conduction_band_meV": [30, 0, -34], "mean_distance_from_Tc_to_its_4_nearest_As_Å": [2.404, 2.408, 2.412]}, "charge_0": {"change_in_formation_energy_meV": [-8, 0, 7], "mean_distance_from_Tc_to_its_4_nearest_As_Å": [2.411, 2.415, 2.418]}, "(+1/0)_above_the_valence_band_eV": [0.213, 0.271, 0.256]}}, "run_times": ["HSE06 relaxation and search for lower states of the perfect supercell, in our DFT code (256 atoms): 104 s on one H200.", "HSE06 relaxation and search for lower states, in our DFT code, 2 runs (256 atoms): 189 to 265 s each on one H100.", "HSE06 relaxations and searches for lower states under strain of the perfect supercell, in our DFT code, 3 runs (256 atoms): 194 to 353 s each on one H200.", "HSE06 relaxations and searches for lower states under strain, in our DFT code, 2 runs (256 atoms): 1,154 to 2,271 s each on one H100.", "DD-r²SCAN relaxation and search for lower states of the perfect supercell, in our DFT code (256 atoms): 181 s on one H200.", "DD-r²SCAN relaxation and search for lower states, in our DFT code, 2 runs (256 atoms): 270 to 411 s each on one H100.", "r²SCAN relaxation and search for lower states of the perfect supercell, in our DFT code (256 atoms): 407 s on 32 vCPUs (AMD EPYC).", "r²SCAN relaxation and search for lower states, in our DFT code, 2 runs (256 atoms): 1,797 to 1,802 s each on 32 vCPUs (AMD EPYC 9755)."]}